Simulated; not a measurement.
{"formula": "Ba2Pd3AgSb4", "space_group": "P-4m2", "property": "plasma frequency and Fermi velocity", "method": {"name": "r²SCAN+rVV10", "program": "The DFT code and BoltzTraP2 26.3.1", "known_error": "In our tests on 28 metals, its plasma frequencies missed the measured ones by 13% in the median and were mostly too high, most of all in the magnets Fe and FeSn, at 1.7 and 2.6 times the measured."}, "notes": ["BoltzTraP2 interpolated the bands from 1365 irreducible k-points. The sums over the Fermi surface are at 300 K, without spin–orbit coupling. The plasma frequency is Drude's, unscreened. All electrons are taken to have one mean free path λ, which isn't calculated. Correlations that make electrons heavier are left out."], "structure": {"cell": {"a": 4.767, "c": 10.859}, "sites": [["Ba", "2g", 0, 0.5, 0.2461], ["Pd", "1a", 0, 0, 0], ["Pd", "2g", 0, 0.5, 0.6191], ["Ag", "1b", 0.5, 0.5, 0], ["Sb", "1c", 0.5, 0.5, 0.5], ["Sb", "1d", 0, 0, 0.5], ["Sb", "2g", 0, 0.5, 0.8675]], "relaxed_in": "r²SCAN+rVV10", "starting_structure": "a calculated one from the Alexandria database"}, "values": {"plasma_frequency_eV": 3.99, "rms_fermi_velocity_1e5_m_per_s": 5.88, "resistivity_times_mean_free_path_1e-16_ohm_m2": 19.3, "lowest_plasma_frequency_eV": 3.1, "highest_plasma_frequency_eV": 4.36, "resistivity_times_mean_free_path_along_best_axis_1e-16_ohm_m2": 16.2, "resistivity_times_mean_free_path_along_worst_axis_1e-16_ohm_m2": 31.5}, "ground_state": {"method": "r²SCAN+rVV10", "program": "dft", "energy_above_hull_meV_per_atom": 10, "magnetic_order": "none"}, "notes_on_the_results": {"notes": ["The plasma frequency is 4.36 eV in the ab plane and 3.10 along c, with a root mean square of 3.99. On their own k-mesh, these sums have 0.43 states per eV and atom at the Fermi level.", "The resistivity times λ is 16.2 × 10⁻¹⁶ Ω m² in the ab plane and 31.5 along c, with a harmonic mean of 19.3."]}, "run_times": {"this_property": ["r²SCAN+rVV10 single point with band energies, 10 runs (10 atoms, 192 k-points): from 11 s (bands at 40 k-points) to 39 s (bands at 320 k-points) on 16 vCPUs (AMD EPYC), summing to 5.2 min.", "BoltzTraP2, band interpolation and Boltzmann transport, 5 runs (10 atoms): from 5 s (6 bands, 40 irreducible k-points) to 20 s (5 bands, 1,365 irreducible k-points) on 4 vCPUs (AMD EPYC), summing to 44 s.", "Together these used 85 vCPU-minutes."]}}